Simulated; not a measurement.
{"formula": "Zn2Sn2As3P", "space_group": "C2", "property": "band gap under pressure", "method": {"name": "r²SCAN+rVV10, from cells of slightly less and more volume with the shape and atoms relaxed, at 0 K", "program": "dft", "known_error": "In our tests of r²SCAN on nine mostly stiff crystals without moments, the gap's dE/d ln V was on average 1.0 eV from the measured one and its dE/dP 7 meV per GPa, though a soft crystal's error per GPa can be many times that."}, "notes": ["The slopes leave out spin–orbit coupling, which can change them."], "caution": "The crystal's structure or ground state is in some doubt; see the notes after the results.", "values": {"gap_slope_with_pressure_meV_per_GPa": 73.1, "gap_slope_with_log_volume_eV": -4.95, "least_direct_gap_slope_with_log_volume_eV": -4.95, "hydrostatic_bulk_modulus_GPa": 67.6}, "structure": {"cell": {"a": 12.963, "b": 5.793, "c": 5.776, "beta": 116.41}, "sites": [["Zn", "4c", 0.1207, 0, 0.8608], ["Sn", "4c", 0.1243, 0.4877, 0.3778], ["As", "2a", 0, 0.7659, 0], ["As", "4c", 0.25, 0.7416, 0.7769], ["P", "2b", 0, 0.2249, 0.5]], "relaxed_in": "r²SCAN+rVV10", "starting_structure": "a calculated one from the Open Quantum Materials Database"}, "ground_state": {"method": "r²SCAN+rVV10", "program": "dft", "energy_above_hull_meV_per_atom": 2, "band_gap_eV": 0.57, "band_gap_with_spin_orbit_eV": 0.5, "magnetic_order": "none"}, "notes_on_the_results": {"notes": ["With 2% less and more volume (steps of 0.02 in ln V), and the shape and atoms relaxed, the pressure changes by +1.41 and −1.29 GPa, which is a bulk modulus of 67.6 GPa. Each 1% of volume changes a by 0.33%, b by 0.33% and c by 0.34%, and the angles too.", "The r²SCAN+rVV10 gap changes by +99 meV when squeezed and by −99 meV when stretched, so dE/d ln V is −4.95 eV and dE/dP is 73.1 meV per GPa.", "The gap stays direct, so the least direct gap has nearly the same slope.", "The remaining notes are on the crystal's structure and ground state.", "At its size, the gap in r²SCAN+rVV10 is typically 20 to 40% too narrow, by our tests, and can be under half the real one."]}, "run_times": {"this_property": ["r²SCAN+rVV10 relaxation in a fixed cell, 7 runs (8 atoms, 200 k-points): from 13 s (1 step) to 79 s (5 steps) on 16 vCPUs, summing to 6.0 min.", "r²SCAN+rVV10 single point with band energies (8 atoms, 135 k-points, bands at 49 k-points): 42 s on 4 vCPUs (Intel Xeon).", "r²SCAN+rVV10 single point with band energies, 2 runs (8 atoms, 135 k-points, bands at 49 k-points): 15 to 19 s each on 16 vCPUs (AMD EPYC).", "Together these used 1.8 vCPU-hours."]}}